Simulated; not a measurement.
{"series": "A molecule breaks one of its bonds on a bare surface (the surface: bare β-Si₃N₄(10-10))", "what_changes": "the etchant", "about": "These values are gathered from the members' own records, and the series may have further members that aren't given here. A pair of members is compared in the methods that have both. The methods disagree on it if two put it in opposite orders, each by more than any stated margin, and it's otherwise too close to tell if one is within that margin. Signs are counted likewise. A percentage is null where the mean size is within the margin. Agreement between methods doesn't show that they're right.", "quantities": [{"quantity": "the barrier from the lowest earlier minimum on the surface to the saddle, in eV", "methods_and_checks": ["Plane-wave PAW DFT on slabs in VASP 6.6.1, with no zero-point terms. A learned potential proposed the structures, r²SCAN+rVV10 converged them, and any other method is a single point on those. This sort of step hasn't been checked against measurements. Where 17 saddles from the same search were set against experiments, mostly for small molecules on silicon and metals, r²SCAN+rVV10's energy from the gas was off by 0.38 eV on average (70% of their mean size), and too low in 16. These checks, and any counts of repeated searches, are from calculations in our DFT code, another code. The quickest 26 of 28 steps that were searched afresh in both codes had the same sort of outcome, though in one a search found only a part of the path. Their r²SCAN+rVV10 barriers and other energies differed by a mean 0.018 eV (under 2%), and by at most 0.05 eV but for two reaction energies (0.13 and 0.28 eV), whose searches probably found different products. The other 2 weren't compared. RPBE has no dispersion term, so can put a state that dispersion binds, as it does a large adsorbed molecule, far too high. The methods' agreement is therefore also counted without it."], "members": [{"member": "Br₂", "note": "A path with no barrier was found."}, {"member": "CCl₄", "note": "A path with no barrier was found."}, {"member": "CF₃I", "note": "No path was found."}, {"member": "CF₄", "note": "No path was found."}, {"member": "CHF₃", "note": "A path with no barrier was found."}, {"member": "CH₂F₂", "note": "Its own record lists a doubt.", "r²SCAN+rVV10": 0.02, "HSE06-D3(BJ)": 0.08, "rev-vdW-DF2": 0.01, "RPBE": 0.06}, {"member": "CH₃Cl", "note": "Its own record lists a doubt. Its path leads to CH₃ (on 1 N) + Cl (on 1 Si), with the surface's N44–Si80 parted, in a form 0.66 eV above the lowest product found in r²SCAN+rVV10. The barrier to that one wasn't calculated.", "r²SCAN+rVV10": 0.55, "HSE06-D3(BJ)": 0.69, "rev-vdW-DF2": 0.5, "RPBE": 0.66}, {"member": "CH₃F", "note": "Its own record lists a doubt. One of its states has no gap, and so no true spin state.", "r²SCAN+rVV10": 0.23, "HSE06-D3(BJ)": 0.36, "rev-vdW-DF2": 0.17, "RPBE": 0.16}, {"member": "COF₂", "note": "Its own record lists a doubt. DFT also followed a path whose top lies 0.21 eV lower. It was passed over for a side reaction or for its product, so there may be an easier way. Its path leads to COF (on 1 N) + F (on 1 Si), in a form 3.27 eV above the lowest product found in r²SCAN+rVV10. The barrier to that one wasn't calculated.", "r²SCAN+rVV10": 0.75, "HSE06-D3(BJ)": 0.89, "rev-vdW-DF2": 0.64, "RPBE": 0.7}, {"member": "ClF₃", "note": "A path with no barrier was found."}, {"member": "Cl₂", "note": "A path with no barrier was found."}, {"member": "F₂", "note": "A path with no barrier was found."}, {"member": "NF₃", "note": "Its own record lists a doubt. One of its states has no gap, and so no true spin state.", "r²SCAN+rVV10": 0.11, "HSE06-D3(BJ)": 0.64, "rev-vdW-DF2": -0.03, "RPBE": 0.05}, {"member": "PF₃", "note": "A path with no barrier was found."}, {"member": "SF₄", "note": "A path with no barrier was found."}, {"member": "SF₆", "note": "A path with no barrier was found."}, {"member": "SOCl₂", "note": "A path with no barrier was found."}], "agreement": {"margin": 0.03, "all methods but RPBE": {"on_each_member's_sign": {"agree": 3, "disagree": 0, "too_close_to_tell": 2}, "on_each_pair's_order": {"agree": 8, "disagree": 2}}, "all methods": {"on_each_member's_sign": {"agree": 3, "disagree": 0, "too_close_to_tell": 2}, "on_each_pair's_order": {"agree": 8, "disagree": 2}}, "HSE06-D3(BJ) against r²SCAN+rVV10": {"on_each_member's_sign": {"agree": 4, "disagree": 0, "too_close_to_tell": 1}, "on_each_pair's_order": {"agree": 9, "disagree": 1}, "mean_difference": 0.2, "mean_absolute_difference_as_percent_of_the_mean_size": 60.2, "mean_absolute_difference_in_changes_between_members_as_percent_of_their_mean_size": 50.0}, "rev-vdW-DF2 against r²SCAN+rVV10": {"on_each_member's_sign": {"agree": 3, "disagree": 0, "too_close_to_tell": 2}, "on_each_pair's_order": {"agree": 9, "disagree": 1}, "mean_difference": -0.074, "mean_absolute_difference_as_percent_of_the_mean_size": 22.3, "mean_absolute_difference_in_changes_between_members_as_percent_of_their_mean_size": 16.8}, "RPBE against r²SCAN+rVV10": {"on_each_member's_sign": {"agree": 4, "disagree": 0, "too_close_to_tell": 1}, "on_each_pair's_order": {"agree": 9, "disagree": 0, "too_close_to_tell": 1}, "mean_difference": -0.006, "mean_absolute_difference_as_percent_of_the_mean_size": 19.9, "mean_absolute_difference_in_changes_between_members_as_percent_of_their_mean_size": 24.2}}}, {"quantity": "the largest rise on the whole way from the reactants to the products, any desorption included, in eV", "methods_and_checks": ["Plane-wave PAW DFT on slabs in VASP 6.6.1, with no zero-point terms. A learned potential proposed the structures, r²SCAN+rVV10 converged them, and any other method is a single point on those. This sort of step hasn't been checked against measurements. Where 17 saddles from the same search were set against experiments, mostly for small molecules on silicon and metals, r²SCAN+rVV10's energy from the gas was off by 0.38 eV on average (70% of their mean size), and too low in 16. These checks, and any counts of repeated searches, are from calculations in our DFT code, another code. The quickest 26 of 28 steps that were searched afresh in both codes had the same sort of outcome, though in one a search found only a part of the path. Their r²SCAN+rVV10 barriers and other energies differed by a mean 0.018 eV (under 2%), and by at most 0.05 eV but for two reaction energies (0.13 and 0.28 eV), whose searches probably found different products. The other 2 weren't compared. RPBE has no dispersion term, so can put a state that dispersion binds, as it does a large adsorbed molecule, far too high. The methods' agreement is therefore also counted without it."], "members": [{"member": "Br₂", "note": "No saddle was found. Its own record lists a doubt.", "r²SCAN+rVV10": 0.0}, {"member": "CCl₄", "note": "No saddle was found. Its own record lists a doubt.", "r²SCAN+rVV10": 0.0}, {"member": "CF₃I", "note": "No path was found."}, {"member": "CF₄", "note": "No path was found."}, {"member": "CHF₃", "note": "A path with no barrier was found. The rise from the adsorbed complex is unknown."}, {"member": "CH₂F₂", "note": "Its own record lists a doubt.", "r²SCAN+rVV10": 0.02, "HSE06-D3(BJ)": 0.08, "rev-vdW-DF2": 0.01, "RPBE": 0.06}, {"member": "CH₃Cl", "note": "Its own record lists a doubt. Its path leads to CH₃ (on 1 N) + Cl (on 1 Si), with the surface's N44–Si80 parted, in a form 0.66 eV above the lowest product found in r²SCAN+rVV10. The barrier to that one wasn't calculated.", "r²SCAN+rVV10": 0.55, "HSE06-D3(BJ)": 0.69, "rev-vdW-DF2": 0.5, "RPBE": 0.66}, {"member": "CH₃F", "note": "Its own record lists a doubt. One of its states has no gap, and so no true spin state.", "r²SCAN+rVV10": 0.23, "HSE06-D3(BJ)": 0.36, "rev-vdW-DF2": 0.17, "RPBE": 0.16}, {"member": "COF₂", "note": "Its own record lists a doubt. Its path leads to COF (on 1 N) + F (on 1 Si), in a form 3.27 eV above the lowest product found in r²SCAN+rVV10. The barrier to that one wasn't calculated.", "r²SCAN+rVV10": 0.75, "HSE06-D3(BJ)": 0.89, "rev-vdW-DF2": 0.64, "RPBE": 0.7}, {"member": "ClF₃", "note": "No saddle was found. Its own record lists a doubt.", "r²SCAN+rVV10": 0.0}, {"member": "Cl₂", "note": "No saddle was found. Its own record lists a doubt.", "r²SCAN+rVV10": 0.0}, {"member": "F₂", "note": "No saddle was found. Its own record lists a doubt. Its path starts with one bond already parted, for which no saddle was located.", "r²SCAN+rVV10": 0.0}, {"member": "NF₃", "note": "Its own record lists a doubt. One of its states has no gap, and so no true spin state.", "r²SCAN+rVV10": 0.11, "HSE06-D3(BJ)": 0.64, "rev-vdW-DF2": 0.0, "RPBE": 0.07}, {"member": "PF₃", "note": "A path with no barrier was found. The rise from the adsorbed complex is unknown."}, {"member": "SF₄", "note": "No saddle was found. Its own record lists a doubt.", "r²SCAN+rVV10": 0.0}, {"member": "SF₆", "note": "A path with no barrier was found. The rise from the adsorbed complex is unknown."}, {"member": "SOCl₂", "note": "No saddle was found. Its own record lists a doubt.", "r²SCAN+rVV10": 0.0}], "agreement": {"margin": 0.03, "all methods but RPBE": {"on_each_member's_sign": {"agree": 3, "disagree": 0, "too_close_to_tell": 2}, "on_each_pair's_order": {"agree": 8, "disagree": 1, "too_close_to_tell": 1}}, "all methods": {"on_each_member's_sign": {"agree": 3, "disagree": 0, "too_close_to_tell": 2}, "on_each_pair's_order": {"agree": 8, "disagree": 1, "too_close_to_tell": 1}}, "HSE06-D3(BJ) against r²SCAN+rVV10": {"on_each_member's_sign": {"agree": 4, "disagree": 0, "too_close_to_tell": 1}, "on_each_pair's_order": {"agree": 9, "disagree": 1}, "mean_difference": 0.2, "mean_absolute_difference_as_percent_of_the_mean_size": 60.2, "mean_absolute_difference_in_changes_between_members_as_percent_of_their_mean_size": 50.0}, "rev-vdW-DF2 against r²SCAN+rVV10": {"on_each_member's_sign": {"agree": 3, "disagree": 0, "too_close_to_tell": 2}, "on_each_pair's_order": {"agree": 9, "disagree": 0, "too_close_to_tell": 1}, "mean_difference": -0.068, "mean_absolute_difference_as_percent_of_the_mean_size": 20.5, "mean_absolute_difference_in_changes_between_members_as_percent_of_their_mean_size": 13.7}, "RPBE against r²SCAN+rVV10": {"on_each_member's_sign": {"agree": 4, "disagree": 0, "too_close_to_tell": 1}, "on_each_pair's_order": {"agree": 9, "disagree": 0, "too_close_to_tell": 1}, "mean_difference": -0.002, "mean_absolute_difference_as_percent_of_the_mean_size": 18.7, "mean_absolute_difference_in_changes_between_members_as_percent_of_their_mean_size": 23.7}}}, {"quantity": "the saddle's energy from the gas, in eV", "methods_and_checks": ["Plane-wave PAW DFT on slabs in VASP 6.6.1, with no zero-point terms. A learned potential proposed the structures, r²SCAN+rVV10 converged them, and any other method is a single point on those. This sort of step hasn't been checked against measurements. Where 17 saddles from the same search were set against experiments, mostly for small molecules on silicon and metals, r²SCAN+rVV10's energy from the gas was off by 0.38 eV on average (70% of their mean size), and too low in 16. These checks, and any counts of repeated searches, are from calculations in our DFT code, another code. The quickest 26 of 28 steps that were searched afresh in both codes had the same sort of outcome, though in one a search found only a part of the path. Their r²SCAN+rVV10 barriers and other energies differed by a mean 0.018 eV (under 2%), and by at most 0.05 eV but for two reaction energies (0.13 and 0.28 eV), whose searches probably found different products. The other 2 weren't compared. RPBE has no dispersion term, so can put a state that dispersion binds, as it does a large adsorbed molecule, far too high. The methods' agreement is therefore also counted without it."], "members": [{"member": "Br₂", "note": "A path with no barrier was found."}, {"member": "CCl₄", "note": "A path with no barrier was found."}, {"member": "CF₃I", "note": "No path was found."}, {"member": "CF₄", "note": "No path was found."}, {"member": "CHF₃", "note": "A path with no barrier was found."}, {"member": "CH₂F₂", "note": "Its own record lists a doubt.", "r²SCAN+rVV10": -0.96, "HSE06-D3(BJ)": -0.77, "rev-vdW-DF2": -0.85, "RPBE": -0.23}, {"member": "CH₃Cl", "note": "Its own record lists a doubt. Its path leads to CH₃ (on 1 N) + Cl (on 1 Si), with the surface's N44–Si80 parted, in a form 0.66 eV above the lowest product found in r²SCAN+rVV10. The barrier to that one wasn't calculated.", "r²SCAN+rVV10": -0.68, "HSE06-D3(BJ)": -0.57, "rev-vdW-DF2": -0.66, "RPBE": 0.11}, {"member": "CH₃F", "note": "Its own record lists a doubt. One of its states has no gap, and so no true spin state.", "r²SCAN+rVV10": -0.94, "HSE06-D3(BJ)": -0.71, "rev-vdW-DF2": -0.87, "RPBE": -0.33}, {"member": "COF₂", "note": "Its own record lists a doubt. Its path leads to COF (on 1 N) + F (on 1 Si), in a form 3.27 eV above the lowest product found in r²SCAN+rVV10. The barrier to that one wasn't calculated.", "r²SCAN+rVV10": -0.26, "HSE06-D3(BJ)": -0.06, "rev-vdW-DF2": -0.21, "RPBE": 0.36}, {"member": "ClF₃", "note": "A path with no barrier was found."}, {"member": "Cl₂", "note": "A path with no barrier was found."}, {"member": "F₂", "note": "A path with no barrier was found."}, {"member": "NF₃", "note": "Its own record lists a doubt. One of its states has no gap, and so no true spin state.", "r²SCAN+rVV10": -0.49, "HSE06-D3(BJ)": 0.09, "rev-vdW-DF2": -0.51, "RPBE": 0.07}, {"member": "PF₃", "note": "A path with no barrier was found."}, {"member": "SF₄", "note": "A path with no barrier was found."}, {"member": "SF₆", "note": "A path with no barrier was found."}, {"member": "SOCl₂", "note": "A path with no barrier was found."}], "agreement": {"margin": 0.03, "all methods but RPBE": {"on_each_member's_sign": {"agree": 4, "disagree": 1}, "on_each_pair's_order": {"agree": 8, "disagree": 1, "too_close_to_tell": 1}}, "all methods": {"on_each_member's_sign": {"agree": 2, "disagree": 3}, "on_each_pair's_order": {"agree": 7, "disagree": 3}}, "HSE06-D3(BJ) against r²SCAN+rVV10": {"on_each_member's_sign": {"agree": 4, "disagree": 1}, "on_each_pair's_order": {"agree": 8, "disagree": 1, "too_close_to_tell": 1}, "mean_difference": 0.262, "mean_absolute_difference_as_percent_of_the_mean_size": 39.3, "mean_absolute_difference_in_changes_between_members_as_percent_of_their_mean_size": 53.0}, "rev-vdW-DF2 against r²SCAN+rVV10": {"on_each_member's_sign": {"agree": 5, "disagree": 0}, "on_each_pair's_order": {"agree": 9, "disagree": 0, "too_close_to_tell": 1}, "mean_difference": 0.046, "mean_absolute_difference_as_percent_of_the_mean_size": 8.1, "mean_absolute_difference_in_changes_between_members_as_percent_of_their_mean_size": 16.8}, "RPBE against r²SCAN+rVV10": {"on_each_member's_sign": {"agree": 2, "disagree": 3}, "on_each_pair's_order": {"agree": 8, "disagree": 1, "too_close_to_tell": 1}, "mean_difference": 0.662, "mean_absolute_difference_as_percent_of_the_mean_size": 99.4, "mean_absolute_difference_in_changes_between_members_as_percent_of_their_mean_size": 31.4}}}, {"quantity": "the reaction energy, in eV"}, {"quantity": "the adsorption energy, in eV"}]}